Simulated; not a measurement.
{"formula": "MgGaF6", "space_group": "Fm-3m", "property": "orbital make-up of the electronic states", "method": {"name": "r²SCAN, with Löwdin's projections of the states", "program": "our DFT code", "known_error": "In our tests on 61 crystals, our DFT code and VASP agreed within 0.05 eV on a centre and 1 point on a share nine times in ten, but another choice of orbitals often changes a share by 10 to 60% of itself, and typically moves a centre by 0.1 eV, or by 0.3 for an early metal's d and 0.7 for a metal's p."}, "notes": ["Our DFT code projects the states on free atoms' orbitals, made orthogonal by Löwdin's method, and our own script averages over energy, so counts and shares are approximate.", "A shell's centre is the mean energy of the middle 80% of its filled states, over all its element's atoms, and its marks are the means around their 10% and 90% points. Its count includes its share of the bonds, so a formally empty shell has one too.", "What a shell has below the lowest energy that is counted, as in the 2s bands of N, O and F, is left out, so its count can be short.", "Energies are from the Fermi level, and states are counted down to −12 eV, or −17 for Ga 4s. A shell may have gaps between its marks, so its centre is a mean and needn't be a level. Weight in a distant band can pull a mark far out, and the centre too.", "Densities of states are of both spins, and are converged to about 5%, except beside narrow peaks and in dips. Those at the Fermi level are averaged over about 0.1 eV, so beside a steep edge they take in its tail.", "Most metals' empty p shells aren't projected on, so their neighbours' counts and shares take in part of that weight.", "The remaining notes are on the crystal's structure and ground state.", "r²SCAN can give a metal moments that are too large, or that the real one lacks, and can choose the wrong order."], "caution": "The crystal's structure or ground state is in some doubt; see the notes after the results.", "structure": {"cell": {"a": 7.678}, "sites": [["Mg", "4a", 0, 0, 0], ["Ga", "4b", 0.5, 0.5, 0.5], ["F", "24e", 0.2556, 0, 0]], "relaxed_in": "r²SCAN", "starting_structure": "a calculated one from the Alexandria database"}, "values": {"filled_shells": {"Ga 4s": {"electrons_per_atom": 0.3, "centre_eV": -5.11, "lower_mark_eV": -5.5, "upper_mark_eV": -4.7}, "Ga 4p": {"electrons_per_atom": 0.5, "centre_eV": -2.87, "lower_mark_eV": -3.7, "upper_mark_eV": -1.3}, "F 2p": {"electrons_per_atom": 5.6, "centre_eV": -1.47, "lower_mark_eV": -3.7, "upper_mark_eV": -0.4}}, "states_at_the_fermi_level_per_eV_per_atom": 0.67, "mean_states_per_eV_per_atom_in_ranges_from_the_fermi_level": {"−1.5 to 0 eV": 1.63, "−0.3 to 0 eV": 0.73, "0 to 0.3 eV": 0.42, "0 to 1.5 eV": 0.084}, "shares_at_the_fermi_level_percent": {"F 2p": 100}, "states_at_the_fermi_level_per_eV_per_atom_of_its_element": {"Ga 4s": 0.0, "Ga 4p": 0.007, "F 2p": 0.89}}, "ground_state": {"method": "r²SCAN", "program": "our DFT code", "energy_above_hull_meV_per_atom": 138, "magnetic_order": "ferromagnetic"}, "notes_on_the_results": {"notes": ["Within 1.5 eV of the Fermi level the density of states, per eV and atom and averaged over about 0.1 eV, is highest (2.31) at −0.90 eV. It stays above half of that from −1.93 to −0.28 eV, which reaches beyond those 1.5 eV. Within 1.5 eV of the Fermi level it is lowest (0.000) at the upper end of that range.", "The remaining notes are on the crystal's structure and ground state.", "The crystal's carriers and moments are those of holes in its anions' p bands. A functional without exact exchange spreads such holes too far, and so can a hybrid on the same symmetric structure. A real crystal would probably trap them, on single anions or in bonds between two, and not be a magnetic metal."]}, "run_times": {"this_property": ["Our DFT code, r²SCAN single point with density of states (8 atoms, 8×8×8 k-mesh, 15×15×15 k-mesh for the density of states, spin-polarised): 12 s on 16 vCPUs (AMD EPYC)."]}}